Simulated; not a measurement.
{"formula": "ZrB12", "space_group": "Fm-3m", "property": "the elastic constants, and the bulk, shear and Young's moduli", "method": {"name": "small strains, starting from the crystal as relaxed in RPBE", "program": "our DFT code", "run_in": "RPBE", "as_run": ["Our DFT code strained the relaxed crystal, in RPBE."], "in_general": "The cell is strained slightly along each independent direction, its atoms are relaxed, and the elastic constants are read from the stresses, in the ground state's own method and magnetic order. The moduli are Hill's means for a dense polycrystal at 0 K. They say how a perfect crystal gives at first, and nothing of when it yields or breaks. Our DFT code, VASP or ABINIT gives the forces and stresses, and our own scripts fit the constants to them. Outside our DFT code they also relax the atoms, and they correct VASP's stress for its cutoff."}, "notes": ["Our DFT code strained the relaxed crystal, in RPBE."], "values": {"bulk_modulus_in_GPa": 226, "shear_modulus_in_GPa": 200, "Young's_modulus_in_GPa": 464}, "structure": {"cell": {"a": 7.443}, "sites": [["Zr", "4a", 0, 0, 0], ["B", "48i", 0.5, 0.1696, 0.1696]], "relaxed_in": "RPBE", "starting_structure": "a measured one from the Crystallography Open Database"}, "notes_on_the_results": {"notes": ["Elastic constants in GPa (atoms relaxed under strains of about 2%): C₁₁ = 421, C₁₂ = 128, C₄₄ = 247.", "A polycrystal, by Hill's mean: bulk modulus 226 GPa, shear modulus 200 GPa, Young's modulus 464 GPa, Poisson's ratio 0.16."]}, "run_times": {"this_calculation": ["Our DFT code, RPBE relaxation in a fixed cell for the elastic constants, 2 runs (13 atoms, 13×13×13 k-mesh): 7 s (3 steps) and 10 s (5 steps) on 16 vCPUs (AMD EPYC)."]}}